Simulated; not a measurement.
{"formula": "Ca2TeO5", "space_group": "C2/c", "property": "surface energy and band edges", "of": {"face": "(1 0 0)", "termination": "Ca, with 2 O at 0.42 Å beneath it as cut"}, "method": {"name": "r²SCAN on a slab, with HSE06 for the band edges that are marked so", "program": "dft", "known_error": "In our tests on ten faces, ionisation energies were on average 0.4 eV off in HSE06 and 0.8 in r²SCAN, and up to 1.1 and 1.7 too low (MgO), and seven faces' affinities 0.3 and 0.4 eV off on average, and up to 0.9 and 1.2; the surface energy is untested."}, "notes": ["The band edges are the crystal's own, and leave out the face's states in the gap.", "The cut breaks 19.6 Ca–O (2.33 to 2.50 Å) bonds per nm², for the two new faces together.", "The slab is bare and stoichiometric. A learned potential (PET-OMat) chose its cut and starting positions, from which r²SCAN relaxed it, with its middle held. A reconstruction may have been missed.", "The values leave out spin–orbit coupling.", "The remaining notes are on the crystal's structure and ground state.", "The gap in r²SCAN is typically 20 to 30% too narrow, by our tests."], "caution": "Some of these results are doubtful; see the notes after them.", "structure": {"cell": {"a": 11.067, "b": 5.427, "c": 7.504, "beta": 109.69}, "sites": [["Ca", "8f", 0.173, 0.4729, 0.3352], ["Te", "4a", 0, 0, 0], ["O", "4e", 0, 0.1249, 0.25], ["O", "8f", 0.1311, 0.2331, 0.0279], ["O", "8f", 0.1338, 0.2392, 0.6007]], "relaxed_in": "r²SCAN", "starting_structure": "a calculated one from the Alexandria database", "slab": {"atoms": 48, "thickness_A": 15.6, "surface_cell": {"a": 5.43, "b": 7.5, "gamma": 90.0}}}, "values": {"surface_energy_J_per_m2": 0.97, "ionisation_energy_eV": 4.38, "electron_affinity_eV": 1.26, "ionisation_energy_hse06_eV": 5.17, "electron_affinity_hse06_eV": 0.93, "gap_at_face_eV": 2.96, "filled_surface_states_above_valence_top_eV": 0.16, "tensile_surface_stress_averaged_over_directions_N_per_m": 1.4, "outer_atoms_move_out_from_slab_middle_A": {"Ca": -0.23}}, "ground_state": {"method": "r²SCAN", "program": "dft", "energy_above_hull_meV_per_atom": 8, "magnetic_order": "none"}, "notes_on_the_results": {"notes": ["The surface stress isn't converged with thickness: a thinner slab gives 1.1 N/m.", "The remaining notes are on the crystal's structure and ground state.", "Another structure of this formula, one built by analogy with a form of Ca₂UO₅, in space group P2_1/c, lies 6 meV per atom below the crystal."]}, "run_times": {"this_property": ["The learned potential PET-OMat, first guess at the structure, which DFT may not use (16 atoms): 11 s on 4 vCPUs (AMD EPYC).", "The learned potential PET-OMat, screening and relaxations of candidate slabs, 3 runs (at most 128 atoms): from 93 s (1 face) to 16 min (14 faces) on 16 vCPUs, summing to 21 min.", "r²SCAN relaxation in a fixed cell (64 atoms, 6 k-points, cell with vacuum, 7 steps): 4 s on one H100 GPU.", "r²SCAN single point (64 atoms, 8 k-points, cell with vacuum): 31 s on 16 vCPUs (AMD EPYC).", "r²SCAN single point, 2 runs (16 atoms): 8 s (60 k-points) and 10 s (64 k-points) on 4 vCPUs (Intel Xeon 6975P-C).", "r²SCAN relaxation in a fixed cell, 4 runs (cell with vacuum): from 10 s (32 atoms, 9 k-points, 4 steps) to 56 s (96 atoms, 6 k-points, 8 steps) on 16 vCPUs (Intel Xeon), summing to 2.3 min.", "r²SCAN single point, 4 runs (cell with vacuum): from 10 s (64 atoms, 4 k-points) to 65 s (96 atoms, 8 k-points) on 16 vCPUs, summing to 2.0 min.", "r²SCAN single point, 3 runs (32 atoms): from 21 s (32 k-points) to 40 s (12 k-points, cell with vacuum) on 4 vCPUs (Intel Xeon), summing to 96 s.", "r²SCAN single point with band energies, 2 runs (cell with vacuum): 21 s (48 atoms, 12 k-points, bands at 22 k-points) and 2.3 min (96 atoms, 8 k-points, bands at 17 k-points) on 16 vCPUs.", "r²SCAN single point with band energies, 2 runs (16 atoms, bands at 1 k-point): 5 s (36 k-points) and 11 s (30 k-points) on 4 vCPUs (Intel Xeon).", "HSE06 single point with band energies (16 atoms, 30 k-points, bands at 2 k-points): 13 s on 16 vCPUs (Intel Xeon).", "HSE06 single point, 2 runs (cell with vacuum): 25 s (32 atoms, 6 k-points) and 2.2 min (64 atoms, 4 k-points) on 16 vCPUs.", "Together these used 8.6 vCPU-hours and 4 s of an H100.", "These runs were for 3 cuts of its faces together."]}}